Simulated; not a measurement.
{"formula": "Zr5Si3", "space_group": "P6_3/mcm", "property": "relaxed structure and ground state", "method": {"name": "LAK", "program": "VASP 6.6.1", "in_general": "The crystal is relaxed with density functional theory in VASP, a plane-wave PAW code, using LAK, a meta-GGA functional, with spin. DFT starts from a learned potential's guess (PET-MAD or PET-OMat) where that lies near the starting structure, and from the starting structure too where the guess goes far. A few collinear magnetic orders are tried wherever a moment survives, and the relaxation keeps the starting symmetry unless such an order lowers it. All this is at 0 K, for perfectly ordered crystals, without zero-point energy, spin–orbit coupling, a Hubbard U or long-range dispersion forces. VASP gives the energies, forces and stresses, and our own optimiser moves the atoms and the cell, with the stress corrected for the finite cutoff."}, "values": {"volume_Å3_per_atom": 19.81, "density_g_per_cm3": 5.66, "formation_energy_eV_per_atom": -0.829, "band_gap_eV": 0.0, "magnetic_order": "none"}, "structure": {"cell": {"a": 8.059, "c": 5.636}, "sites": [["Zr", "4d", "1/3", "2/3", 0], ["Zr", "6g", 0.2544, 0, 0.25], ["Si", "6g", 0.6108, 0, 0.25]], "relaxed_in": "LAK", "starting_structure": "a measured one from the Crystallography Open Database", "before_relaxation": {"space_group": "P6_3/mcm", "cell": {"a": 7.886, "c": 5.558}, "sites": [["Zr", "4d", "1/3", "2/3", 0], ["Zr", "6g", 0.25, 0, 0.25], ["Si", "6g", 0.61, 0, 0.25]]}}, "measured": ["Measured at an unlisted temperature: a = 7.886 Å and c = 5.558 Å (Monatshefte für Chemie 84, 677, 1953; COD 1540890). The relaxed volume is 5.9% larger. In the measured cell, the relaxed fractional coordinates put every atom within 0.04 Å of its measured place."], "notes_on_the_results": {"notes": ["Relaxed Zr₅Si₃: space group P6_3/mcm, 16 atoms in the primitive cell, 19.81 Å³ per atom, 5.66 g/cm³", "Neighbours: Zr1 has 8 Zr (2 at 2.82 and 6 at 3.36 Å) and 6 Si at 2.86 Å. Zr2 has 5 Si (2 at 2.76, 1 at 2.87 and 2 at 3.02 Å) and 10 Zr (4 at 3.36, 4 at 3.48 and 2 at 3.55 Å). Si has 9 Zr at 2.76 to 3.02 Å. The shortest Si–Si distance is 3.34 Å.", "Formation energy: −0.829 eV per atom, from hcp Zr (space group P6_3/mmc) and Si (space group Fd-3m).", "Magnetism: no moments. No lower state came from starting with parallel spins. The first, coarse run had moments, which died in the relaxation.", "Band gap (LAK): none, so it is a metal. The density of states at the Fermi level, averaged over about 0.1 eV, is 0.40 per eV per atom."]}, "run_times": {"this_calculation": ["VASP, LAK single point, 4 runs (16 atoms): from 4.2 min (96 k-points, light settings) to 9.5 min (96 k-points, spin-polarised, light settings) on 4 vCPUs (Intel Xeon), summing to 28 min.", "The learned potential PET-OMat, finite-difference Hessian to precondition DFT's relaxation, 3 runs (16 atoms): 9 to 11 s each on 4 vCPUs (Intel Xeon), summing to 31 s.", "VASP, LAK relaxation, 3 runs (16 atoms, 4 steps): from 7.8 min (175 k-points) to 15 min (96 k-points, spin-polarised) on 16 vCPUs, summing to 36 min.", "VASP, LAK single point with band energies (16 atoms, 175 k-points, bands at 68 k-points): 7.6 min on 16 vCPUs (Intel Xeon).", "Together these used 14 vCPU-hours."]}}